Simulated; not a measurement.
{"kind": "the pinning of a ferroelectric domain wall by a point defect", "material": "Hf₀.₅Zr₀.₅O₂ (ordered, in planes that alternate along c)", "phase": "the polar orthorhombic phase (Pca2₁), with its long axis a, its polar and spacer layers of oxygen stacked along b, and its polar axis c. Its non-polar parent is taken as the cubic fluorite", "condition": "on its own relaxed lattice", "wall": "180° wall on (010), with the tetragonal pattern kept and the polar layers in register", "domains": "B is A under the operation (−a,b,−c) about a cation's site of the cubic fluorite. The tetragonal pattern is the oxygen columns' alternating shift along a.", "route": "As the wall moves, each oxygen stays within its own tetrahedron of cations.", "defect": "N in place of O, with a charge of −1", "site": "at (0.25, 0.75, 0.25) of the non-polar parent's cell. The oxygen's site has 3 cation neighbours in A and 3 in B", "method": "Plane-wave PAW DFT at 0 K, with no applied field and no zero-point energy, in our DFT code, whose builds are named with the runs below. The main method is r²SCAN+rVV10, on whose forces the structures were relaxed. The periodic cell has 216 sites and two walls, and is 45 Å long. Its vectors are held at the clean cell's, midway through a step. The defect repeats every 7.3 Å along the wall, one to 53 Å², and every energy is for that area. A uniform background balances its charge, with no correction. Its images make a charged sheet, whose field can attract a wall that is more polarisable than a domain. One wall was put at 4 places, 5.0 Å apart. At each, the defect began on its own site, wherever the switching had carried that, and its diffusion wasn't searched. Deep in a domain the defect lies 12.7 Å or more from either wall. Each time DFT relaxed it, the learned potential PET-MAD then relaxed 11 shaken copies, and DFT tried the lowest other forms that it found, and those from the wall's other places, if any. PET-MAD also relaxed up to 12 starts each time with one nearby oxygen moved by about 1 Å. DFT tried up to three low forms from those, and any like forms from the other places, short of a hop, which lowered none of the structures. Switching carries the defect along, and a wall that leaves it behind wasn't calculated. A wall's stated distance leaves out any slide or lean of under a fifth of a step. At its lowest place, the host's moves and any empty site count from a clean cell whose wall lies only about there, which can shift them by 0.1 Å or more. A climbing elastic band joins each place to the next. It began on the clean wall's path, and on another too where PET-MAD found a lower one from other orders of the moving rows. The values in r²SCAN, PBEsol, LDA and HSE06 are single points on the main method's structures, stretched to each one's own lattice, which tend to agree better than separate relaxations would. At this wall the LDA can favour the form halfway through a step, where it usually has no point. So its barriers, which count from a band's ends, can lie far under its highest climbs, as they did by 21 to 69% in three alloys that are rich in Zr. Our DFT code's energies are on a shifted 2×2×1 k-mesh, at a cutoff of 540 eV (510 in HSE06). Its search for lower electronic states was on for each of those points, which were closed shells, without spin.", "numerical_checks": "For 55 cases in AlN, GaN and ZnO, a cell of 1.5 or 2 times the area, with longer columns, changed 54 bindings by 0.012 eV on average (7% of their mean size, and 0.15 eV at most, though some under 0.04 eV rose by half or more), and one by 0.22 eV, or 46% (GaN's N vacancy with a charge of +3, which took another form in the wider cell). But the barrier through the defect, less the clean wall's, fell in 46 of the 47 that have one, on average by about 100% of its mean size, and in nine enough to change its sign. For three defects in PbTiO₃, at 2.25 times the area, those two changes were 27% and 87%. For six at HfO₂'s Pbca wall, at twice the area, they were 7% and 104%, and for a charged vacancy the second changed sign. At another of HfO₂'s (010) walls three bindings fell by 8 to 38%, most for a charged vacancy that had held the wall partway through a step. So barriers, and such bindings, hold only for the cell that is named. Other walls of fluorites, and the niobates, hadn't been compared so. In 16 cases VASP's bindings on the same structures differed by 4% on average. Three times as many shaken copies changed none of 15 defects in AlN, HfO₂ and PbTiO₃ by over 1 meV, but shakes can miss a lower form altogether. Only fluorites can have had such starts, and the method says if they did. ", "series": ["The 180° wall on (010), with the tetragonal pattern kept and the polar layers in register, moving so that each oxygen stays within its own tetrahedron of cations, in Hf₀.₅Zr₀.₅O₂ (ordered, in planes that alternate along c), on its own relaxed lattice, with a defect at (0.25, 0.75, 0.25) of the non-polar parent's cell, in a supercell of 216 sites, changing the defect", "The 180° wall on (010), with the tetragonal pattern kept and the polar layers in register, moving so that each oxygen stays within its own tetrahedron of cations, in Hf₀.₅Zr₀.₅O₂ (ordered, in planes that alternate along c), with N in place of O, with a charge of −1, at (0.25, 0.75, 0.25) of the non-polar parent's cell, changing the biaxial strain", "The 180° wall on (010), with the tetragonal pattern kept and the polar layers in register, moving so that each oxygen stays within its own tetrahedron of cations, with N in place of O, with a charge of −1, at (0.25, 0.75, 0.25) of the non-polar parent's cell, in a supercell of 216 sites, changing the crystal"], "lab_check": "No measured wall energy, barrier or binding energy was found for HfO₂ or ZrO₂, so these values are unchecked. Of the first twelve 180° walls calculated in Hf₀.₅Zr₀.₅O₂, the main method's lowest is the one that is locally Pbca, which is the one that has been imaged (PMC8814215). That is a weak test, since earlier calculations agree. A preprint's line scans find more La at two of HfO₂'s walls than in the domains (arXiv:2603.15041), and our mark, set beforehand, was that La paired with a vacancy binds by over 0.05 eV at more than half of the walls. It does so at four of the six that were calculated, one of them by only 0.07 eV, and the other two give no binding, since the vacancy hops. That too is weak, as it tests only a sign, and our rule for telling a hop was settled after those runs.", "doubts": ["Some of these results are doubtful; see the notes after them."], "frame": "The wall lies in the xy plane, with the domain A above it and B below, and a step moves it upwards, so that B grows. From the non-polar parent, A's cations are shifted against its anions towards +x, and B's towards −x, and at a 90° wall both towards +z as well. A row is a line of atoms along x.", "meanings": "The binding energy is how far the lowest of the wall's places lies below the defect deep in the domain that it prefers. It's about zero or negative for a defect that repels the wall. It's counted from the named site, and another may be far lower even in a domain. The highest climb is the largest rise from any place to a later one as the wall passes, where steps beyond those calculated are taken to have the clean barrier.", "binding_energy_eV": {"r²SCAN+rVV10": 0.236, "r²SCAN": 0.2, "PBEsol": 0.272, "LDA": 0.375, "HSE06": 0.249}, "energy_deep_in_B_less_that_deep_in_A_eV": {"r²SCAN+rVV10": -0.032, "r²SCAN": -0.027, "PBEsol": -0.024, "LDA": -0.022, "HSE06": -0.026}, "clean_wall's_barrier_eV": {"r²SCAN+rVV10": 0.141, "r²SCAN": 0.158, "PBEsol": 0.127, "LDA": 0.08, "HSE06": 0.145}, "highest_climb_to_pass_the_defect_upwards_and_downwards_eV": {"r²SCAN+rVV10": [0.393, 0.409], "r²SCAN": [0.357, 0.384], "PBEsol": [0.4, 0.423], "LDA": [0.463, 0.477], "HSE06": [0.394, 0.42]}, "agreement": "The methods agree on the sign of the defect's binding energy to the wall, and span 47% of the largest value. The methods agree on the sign of the highest climb to pass the defect, in the harder direction, less the clean wall's barrier, and span 43% of the largest value.", "as_the_wall_passes": {"states": ["defect deep in A", "wall 7.6 Å below the defect", "top of band 1", "wall 0.1 Å below the defect", "top of band 2", "wall 7.5 Å above the defect", "defect deep in B"], "energies_eV": {"r²SCAN+rVV10": [0.0, -0.016, 0.039, -0.269, 0.124, -0.042, -0.032], "r²SCAN": [0.0, -0.017, 0.044, -0.226, 0.129, -0.038, -0.027], "PBEsol": [0.0, -0.016, 0.021, -0.296, 0.105, -0.035, -0.024], "LDA": [0.0, -0.018, -0.025, -0.397, 0.066, -0.033, -0.022], "HSE06": [0.0, -0.019, 0.017, -0.275, 0.09, -0.041, -0.026]}}, "in_r²SCAN+rVV10": {"clean_wall_energy_mJ_per_m2": 368, "single_domain": {"lattice_Å": {"a": 5.251, "b": 5.039, "c": 5.063}, "change_of_polarisation_as_the_wall_passes_by_Berry_phases_µC_per_cm2": 107.8}, "deep_in_A": {"N in place of O": {"distances_to_the_nearest_counter_ions_Å": [2.0, 2.07, 2.08, 3.19], "Bader_charge": -1.69}, "furthest_move_of_a_host_atom": "O, by 0.09 Å"}, "deep_in_B": {"N in place of O": {"distances_to_the_nearest_counter_ions_Å": [1.99, 2.07, 2.1, 3.3], "Bader_charge": -1.66}, "furthest_move_of_a_host_atom": "O, by 0.09 Å"}, "at_the_lowest_of_the_wall's_places": {"N in place of O": {"distances_to_the_nearest_counter_ions_Å": [2.05, 2.05, 2.24, 2.24], "Bader_charge": -1.74}, "furthest_move_of_a_host_atom": "O, by 0.14 Å"}}, "from_the_last_filled_level_to_the_first_empty_one_on_the_k-mesh_deep_in_A_deep_in_B_and_at_the_lowest_place_eV": {"about": "The charged sheet bends the bands across this cell, which can narrow these by 1 eV or more, and in a squat cell its images can widen them. So they're neither the crystal's gap nor a lone defect's level.", "r²SCAN+rVV10": [3.23, 3.3, 3.86], "HSE06": [4.08, 4.16, 4.8], "with_the_walls_and_no_defect": {"r²SCAN+rVV10": 4.5, "HSE06": 5.62}}, "structure_in_r²SCAN+rVV10": {"about": "The atoms within 3.9 Å of the defect at the lowest of the wall's places, in Å from it.", "atoms": ["N 0.000 0.000 0.000", "Zr 1.253 1.077 1.219", "Hf -1.232 1.107 -1.215", "Hf -1.176 -1.448 1.233", "Zr 1.196 -1.448 -1.221", "O -0.009 -2.612 0.006", "O -2.584 -0.476 0.073", "O 2.602 -0.467 -0.024", "O -0.130 -0.371 2.689", "O 0.149 -0.376 -2.700", "O -0.013 2.731 -0.001", "O -2.520 2.134 0.012", "O 2.526 2.136 -0.021", "O -0.003 2.213 -2.461", "O 0.016 2.224 2.463", "O -2.389 0.015 -2.577", "O 2.433 0.007 2.619", "O 2.683 0.043 -2.633", "O -2.645 0.045 2.675"]}, "notes_on_the_results": {"doubts": ["At 2 of its places the flat wall was no minimum, and all or part of it moved with no barrier.", "At its lowest place the wall is partway through a step. Holding it there costs more for a larger area, so the binding depends on the defects' spacing."]}, "run_times": ["r²SCAN+rVV10 relaxation of the unit cell in our DFT code, with starts or steps proposed by the learned potential PET-MAD, and its Berry phases (12 atoms): 55 s on 8 vCPUs (AMD EPYC).", "r²SCAN+rVV10 relaxations and elastic bands of a clean wall in our DFT code, with starts or steps proposed by the learned potential PET-MAD (108 atoms): 3,581 s on 8 vCPUs (AMD EPYC).", "r²SCAN+rVV10 single points in our DFT code, with a search for lower electronic states (108 atoms): 784 s on 8 vCPUs (AMD EPYC).", "r²SCAN+rVV10 relaxations and elastic bands of the clean wall in the defect's cell, in our DFT code, with starts or steps proposed by the learned potential PET-MAD (216 atoms): 1,965 s on 32 vCPUs (AMD EPYC).", "r²SCAN+rVV10 relaxations of the defect with the wall at one place, in our DFT code, with starts or steps proposed by the learned potential PET-MAD, 6 runs (216 atoms): 318 to 352 s each on 16 vCPUs (AMD EPYC).", "r²SCAN+rVV10 relaxations in our DFT code, where the defect's forms at the wall's places differed, from each other's (216 atoms): 1,398 s on 16 vCPUs (AMD EPYC).", "a search by the learned potential PET-MAD for forms of the defect with one anion moved far, and r²SCAN+rVV10 relaxations in our DFT code of any low ones, 6 runs: 134 to 184 s each on 16 vCPUs (AMD EPYC, Intel Xeon).", "r²SCAN+rVV10 elastic bands of one step of the wall, in our DFT code, with starts or steps proposed by the learned potential PET-MAD, 2 runs (216 atoms): 2,731 to 3,749 s each on 16 vCPUs (AMD EPYC).", "r²SCAN+rVV10 single points in our DFT code, with a search for lower electronic states, 2 runs (216 atoms): 1,004 to 2,112 s each on 16 vCPUs (AMD EPYC).", "r²SCAN relaxation of the unit cell in our DFT code, with starts or steps proposed by the learned potential PET-MAD, and its Berry phases (12 atoms): 61 s on 8 vCPUs (AMD EPYC).", "r²SCAN single points in our DFT code, with a search for lower electronic states, 2 runs (216 atoms): 987 to 2,161 s each on 16 vCPUs (AMD EPYC).", "PBEsol relaxation of the unit cell in our DFT code, with starts or steps proposed by the learned potential PET-MAD, and its Berry phases (12 atoms): 62 s on 8 vCPUs (AMD EPYC).", "PBEsol single points in our DFT code, with a search for lower electronic states, 2 runs (216 atoms): 329 to 514 s each on 16 vCPUs (AMD EPYC, Intel Xeon).", "LDA relaxation of the unit cell in our DFT code, with starts or steps proposed by the learned potential PET-MAD, and its Berry phases (12 atoms): 55 s on 8 vCPUs (AMD EPYC).", "LDA single points in our DFT code, with a search for lower electronic states, 2 runs (216 atoms): 239 to 512 s each on 16 vCPUs (AMD EPYC).", "HSE06 relaxation of the unit cell in our DFT code, with starts or steps proposed by the learned potential PET-MAD (12 atoms): 60 s on 8 vCPUs (AMD EPYC).", "HSE06 single points in our DFT code, with a search for lower electronic states, 2 runs (216 atoms): 147 to 190 s each on one H200."]}